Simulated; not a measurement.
{"material": "amorphous SiO₂/largely crystalline HfO₂ with an oxide layer of 50% B and 50% Sr", "family": "dipole layers between amorphous silica and largely crystalline hafnia", "design": {"dopant": "B", "codopant": "Sr", "share": 50}, "added_cations_1e14_per_cm2": {"B": 3.63, "Sr": 3.63}, "method": "Learned potentials made this structure. NEP89 quenched the two films, and PET-MAD relaxed them, and then, with every mass set to 25 u, melted the middle of the stack at 5000 K, held it at 3200 K for 4.5 ps, cooled it to 1400 K in 9 ps and then to 100 K, and relaxed it. r²SCAN at 500 eV (PAW, Γ point, dipole correction) then relaxed it for up to 12 steps, towards 0.12 eV/Å. Atoms tagged 0 stayed where the potentials put them, and those tagged 2 moved as one body. The undoped stacks' and crystalline oxides' values were calculated beforehand in the DFT code, with the same PAW files. A threshold shift is the vacuum step of a blank, which is the same stack with a layer of HfO₂, less this stack's.", "check_against_measurements": "This method missed its check: for six elements, differences between mean shifts were 0.32 V off, where 0.25 was allowed and predicting no change gives 0.44. That supports a large change's direction, and not its size. The other quantities are unchecked. No measured shift was compared for B. Measured with Sr alone, in other stacks: the most negative of five caps of unknown dose (Kirsch et al., Applied Physics Letters, 2008), whose shifts were 0.25 to 0.6 V in size (Sivasubramani et al., VLSI Symposium 2007).", "limits": "There is no silicon channel, gate metal or fixed charge, and the layer was put at the interface by hand. The potentials have no explicit long-range electrostatics. PET-MAD's energies favour large dipoles more than r²SCAN's do, so it probably exaggerates differences between layers. The slab's free faces can set its gap. The melt's height is fixed by an assumed volume for each oxide, which the added thickness mostly repeats.", "note": "This is one small glass. Its step scatters from glass to glass by 0.6 to 1.2 V, depending on the layer, so only the mean of many is a prediction. A state's shares are as the DFT code divides it among the atoms, and another division would give other shares.", "zero_of_the_shifts": "The blank only adds HfO₂ to HfO₂, which should shift nothing, yet its vacuum step lies 0.26 ± 0.05 V from that of the stack with no layer, for an unknown cause. So the zero of these shifts is unsure by about that much, and those from the blank were mostly more negative than the measured ones.", "threshold_shift_of_all_cells_V": {"mean": -0.779, "standard_error": 0.09, "cells": 127, "mean_from_the_stack_with_no_layer": -0.516}, "r2SCAN": {"vacuum_step_hafnia_less_silica_eV": -2.36, "slab_gap_eV": 2.714, "highest_filled_state_shares": {"Si": 0.03, "O": 0.95, "Hf": 0.0, "Sr": 0.02, "B": 0.0}, "lowest_empty_state_shares": {"Si": 0.0, "O": 0.42, "Hf": 0.58, "Sr": 0.0, "B": 0.0}, "threshold_shift_V": 0.448, "largest_force_left_eV_per_angstrom": 0.116, "dopants": {"B": {"effective_coordination_number": 2.95, "oxygen_bond_angstrom": 1.369, "share_of_its_oxygens_on_Si": 0.33, "share_of_its_oxygens_on_Hf": 0.58}, "Sr": {"effective_coordination_number": 5.18, "oxygen_bond_angstrom": 2.499, "share_of_its_oxygens_on_Si": 0.62, "share_of_its_oxygens_on_Hf": 0.48}}, "Si_O_Si_bridges": 41, "oxygens_on_one_Si": 14, "O_O_bonds": 0}, "structure_from_the_learned_potentials": {"cell_angstrom": [10.5, 10.5, 29.0], "elements": "Si Si O O O O Si Si O Si Si Si O O Si O O O O O Si Si Si O Si Si O O Si Si O Si O O O O O Si Si O O O O O O O O O O O Si O Si O O O Si O O O Si O O O O O O O O Si Si O O O O O O O O Hf Hf O Hf Hf O O Hf O O Hf Hf O O O Hf O O O O O O O Hf O O Hf Hf Hf Hf O O Hf Hf O O O Hf Hf O O O O O O Hf O O Hf Hf O O O O Hf O O Hf O O O Hf O Hf O O O O Sr O O B B B O B Sr O O Sr O O Sr", "tags": "010100010111011111010101011000001110111100011011101101011010000110011010122222112222222112211212121211111112222112212221112122121212211111221111111111111111111111", "positions_angstrom": [[0.085, 1.847, 6.333], [1.027, 8.173, 9.364], [5.733, 1.923, 8.996], [1.545, 3.177, 11.596], [9.48, 2.924, 5.702], [9.494, 8.159, 6.273], [8.336, 3.964, 6.329], [1.331, 9.849, 11.92], [6.788, 7.422, 6.044], [3.088, 3.61, 11.339], [6.942, 1.069, 9.662], [4.248, 9.055, 12.613], [6.843, 3.628, 5.754], [3.097, 5.245, 11.383], [2.85, 6.272, 12.562], [3.94, 2.93, 12.485], [3.217, 5.557, 14.002], [1.619, 9.077, 10.567], [8.656, 5.58, 6.225], [7.838, 7.169, 13.227], [0.212, 9.227, 6.624], [0.158, 2.379, 11.577], [4.4, 2.756, 8.601], [9.835, 2.635, 12.965], [8.275, 7.118, 6.705], [8.544, 7.2, 9.897], [2.853, 9.96, 12.618], [4.267, 8.167, 5.262], [3.259, 9.254, 6.012], [3.869, 7.798, 8.38], [1.657, 8.867, 5.901], [5.261, 3.991, 6.015], [8.984, 4.128, 15.204], [8.303, 5.877, 10.792], [1.846, 5.449, 16.277], [4.216, 2.88, 5.39], [3.929, 7.468, 12.466], [6.086, 8.92, 10.198], [8.118, 5.799, 12.462], [3.548, 3.27, 9.841], [1.594, 2.156, 5.784], [10.28, 0.24, 6.137], [2.362, 7.375, 8.808], [4.938, 7.932, 9.588], [0.652, 0.795, 11.689], [8.092, 7.309, 8.325], [6.462, 10.075, 9.167], [5.295, 9.513, 11.512], [8.346, 1.422, 8.946], [3.715, 9.208, 7.583], [9.972, 3.989, 13.9], [7.51, 8.256, 10.588], [5.203, 6.975, 5.941], [9.613, 5.196, 12.917], [8.313, 3.641, 7.91], [6.916, 4.798, 12.888], [0.014, 0.632, 16.374], [0.012, 2.103, 7.935], [10.194, 7.408, 9.901], [4.516, 6.73, 7.381], [3.172, 1.799, 6.061], [5.078, 5.465, 5.316], [3.427, 1.845, 7.672], [5.83, 2.356, 19.208], [9.863, 2.998, 10.306], [3.462, 0.288, 5.505], [4.916, 3.97, 7.628], [5.01, 9.038, 14.058], [7.073, 1.242, 11.217], [9.313, 2.744, 8.803], [2.424, 4.573, 15.01], [0.502, 9.185, 8.243], [2.83, 8.257, 15.749], [4.361, 4.292, 21.925], [1.884, 2.537, 23.683], [4.694, 6.042, 23.737], [9.943, 2.535, 23.738], [1.885, 6.039, 23.684], [6.202, 2.685, 16.285], [1.43, 7.688, 19.497], [3.251, 9.539, 22.21], [7.133, 9.54, 23.682], [5.838, 7.788, 23.312], [0.587, 4.284, 23.313], [4.361, 0.79, 21.926], [1.833, 7.79, 21.724], [0.586, 7.786, 23.311], [3.371, 3.43, 15.685], [3.018, 7.745, 18.098], [0.589, 0.785, 23.313], [8.502, 9.538, 22.21], [1.096, 3.927, 14.326], [8.379, 2.466, 20.149], [9.613, 0.786, 21.925], [4.655, 2.942, 17.474], [7.084, 7.785, 21.724], [6.559, 9.95, 15.559], [1.884, 9.537, 23.683], [7.911, 7.809, 17.643], [7.135, 6.041, 23.684], [9.594, 9.743, 16.332], [4.537, 6.8, 16.631], [7.161, 4.014, 19.586], [0.756, 9.7, 19.775], [3.817, 1.145, 18.107], [7.372, 7.822, 19.594], [1.455, 4.065, 19.737], [3.25, 6.041, 22.21], [5.836, 0.788, 23.312], [4.693, 9.538, 23.737], [7.131, 2.537, 23.682], [0.878, 8.582, 15.92], [7.648, 9.714, 17.113], [9.944, 6.036, 23.735], [1.833, 4.288, 21.727], [8.298, 4.004, 17.962], [8.5, 2.535, 22.211], [8.501, 6.036, 22.21], [4.691, 2.542, 23.738], [0.503, 7.823, 17.662], [0.713, 3.937, 17.73], [9.722, 1.778, 15.644], [9.611, 4.284, 21.926], [0.494, 2.252, 19.965], [3.251, 2.54, 22.21], [7.083, 0.788, 21.726], [8.512, 9.579, 20.052], [5.836, 4.29, 23.313], [9.497, 0.849, 19.511], [7.081, 4.29, 21.727], [5.556, 7.236, 19.557], [1.834, 0.79, 21.725], [9.612, 7.787, 21.923], [8.172, 2.755, 16.496], [1.356, 6.856, 12.541], [2.972, 6.062, 20.12], [5.126, 0.528, 19.607], [3.008, 2.557, 20.135], [4.362, 7.79, 21.923], [9.943, 9.536, 23.737], [2.013, 0.806, 19.48], [5.58, 4.616, 18.337], [4.318, 6.165, 18.62], [3.446, 9.908, 20.075], [2.954, 4.367, 18.119], [0.433, 8.994, 12.985], [8.061, 5.947, 19.981], [2.783, 1.537, 14.101], [1.318, 0.085, 15.577], [0.498, 5.913, 19.572], [1.819, 4.545, 17.315], [3.466, 7.64, 16.748], [5.543, 10.196, 14.654], [8.308, 1.046, 17.827], [0.597, 7.663, 13.344], [6.275, 2.527, 12.876], [0.216, 7.289, 14.596], [6.262, 9.76, 18.671], [9.603, 5.888, 17.295], [0.492, 0.909, 17.91], [5.059, 0.879, 14.331], [5.878, 6.599, 14.32]]}, "structure_after_r2SCAN": {"cell_angstrom": [10.5, 10.5, 29.0], "elements": "Si Si O O O O Si Si O Si Si Si O O Si O O O O O Si Si Si O Si Si O O Si Si O Si O O O O O Si Si O O O O O O O O O O O Si O Si O O O Si O O O Si O O O O O O O O Si Si O O O O O O O O Hf Hf O Hf Hf O O Hf O O Hf Hf O O O Hf O O O O O O O Hf O O Hf Hf Hf Hf O O Hf Hf O O O Hf Hf O O O O O O Hf O O Hf Hf O O O O Hf O O Hf O O O Hf O Hf O O O O Sr O O B B B O B Sr O O Sr O O Sr", "tags": "010100010111011111010101011000001110111100011011101101011010000110011010122222112222222112211212121211111112222112212221112122121212211111221111111111111111111111", "positions_angstrom": [[0.085, 1.847, 6.333], [1.041, 8.2, 9.376], [5.733, 1.923, 8.996], [1.638, 3.272, 11.612], [9.48, 2.924, 5.702], [9.494, 8.159, 6.273], [8.336, 3.964, 6.329], [1.392, 9.976, 11.911], [6.788, 7.422, 6.044], [3.161, 3.759, 11.322], [6.943, 1.101, 9.686], [4.317, 9.227, 12.579], [6.843, 3.628, 5.754], [3.114, 5.402, 11.357], [2.934, 6.427, 12.555], [4.061, 3.163, 12.481], [3.387, 5.731, 13.979], [1.611, 9.13, 10.584], [8.656, 5.58, 6.225], [8.008, 7.324, 13.227], [0.212, 9.227, 6.624], [0.231, 2.506, 11.575], [4.4, 2.756, 8.601], [9.963, 2.82, 12.992], [8.275, 7.118, 6.705], [8.557, 7.231, 9.893], [2.928, 10.135, 12.572], [4.267, 8.167, 5.262], [3.259, 9.254, 6.012], [3.869, 7.798, 8.38], [1.657, 8.867, 5.901], [5.261, 3.991, 6.015], [9.198, 4.43, 15.227], [8.332, 5.926, 10.82], [2.05, 5.732, 16.25], [4.216, 2.88, 5.39], [3.994, 7.64, 12.458], [6.105, 8.957, 10.151], [8.252, 5.932, 12.493], [3.578, 3.341, 9.837], [1.594, 2.156, 5.784], [10.28, 0.24, 6.137], [2.362, 7.375, 8.808], [4.945, 7.96, 9.58], [0.689, 0.91, 11.688], [8.092, 7.309, 8.325], [6.52, 10.107, 9.139], [5.327, 9.624, 11.433], [8.367, 1.436, 9.004], [3.715, 9.208, 7.583], [10.143, 4.193, 13.9], [7.508, 8.277, 10.58], [5.203, 6.975, 5.941], [9.778, 5.369, 12.885], [8.313, 3.641, 7.91], [7.078, 4.939, 13.006], [0.188, 0.958, 16.41], [0.012, 2.103, 7.935], [10.207, 7.441, 9.92], [4.516, 6.73, 7.381], [3.172, 1.799, 6.061], [5.078, 5.465, 5.316], [3.427, 1.845, 7.672], [6.067, 2.728, 19.251], [9.914, 3.063, 10.291], [3.462, 0.288, 5.505], [4.916, 3.97, 7.628], [5.122, 9.255, 14.0], [7.047, 1.304, 11.241], [9.313, 2.744, 8.803], [2.589, 4.79, 15.02], [0.502, 9.185, 8.243], [2.979, 8.582, 15.777], [4.606, 4.692, 21.97], [2.13, 2.936, 23.727], [4.939, 6.441, 23.781], [10.188, 2.934, 23.782], [2.13, 6.439, 23.728], [6.38, 3.029, 16.316], [1.677, 8.065, 19.511], [3.496, 9.938, 22.254], [7.378, 9.94, 23.726], [6.084, 8.187, 23.356], [0.832, 4.684, 23.357], [4.606, 1.189, 21.97], [2.078, 8.189, 21.769], [0.831, 8.185, 23.356], [3.529, 3.666, 15.729], [3.26, 8.131, 18.127], [0.834, 1.185, 23.357], [8.747, 9.937, 22.254], [1.266, 4.136, 14.332], [8.622, 2.874, 20.184], [9.858, 1.186, 21.969], [4.85, 3.302, 17.519], [7.329, 8.185, 21.769], [6.641, 10.11, 15.582], [2.13, 9.937, 23.727], [8.138, 8.183, 17.697], [7.38, 6.44, 23.729], [9.765, 10.068, 16.39], [4.747, 7.168, 16.638], [7.388, 4.403, 19.609], [1.02, 10.065, 19.804], [4.042, 1.503, 18.169], [7.614, 8.206, 19.636], [1.694, 4.45, 19.775], [3.495, 6.441, 22.255], [6.081, 1.188, 23.357], [4.938, 9.938, 23.781], [7.376, 2.937, 23.726], [1.027, 8.905, 15.902], [7.798, 10.046, 17.111], [10.189, 6.435, 23.779], [2.078, 4.688, 21.771], [8.494, 4.379, 17.972], [8.745, 2.935, 22.255], [8.746, 6.436, 22.254], [4.936, 2.941, 23.782], [0.75, 8.18, 17.674], [0.933, 4.309, 17.788], [9.875, 2.084, 15.671], [9.856, 4.684, 21.97], [0.741, 2.624, 19.992], [3.496, 2.94, 22.254], [7.328, 1.187, 21.77], [8.76, 9.97, 20.107], [6.081, 4.689, 23.358], [9.693, 1.242, 19.527], [7.326, 4.689, 21.771], [5.803, 7.592, 19.592], [2.079, 1.19, 21.769], [9.857, 8.187, 21.967], [8.35, 3.105, 16.523], [1.442, 7.002, 12.64], [3.228, 6.449, 20.153], [5.362, 0.91, 19.657], [3.254, 2.96, 20.173], [4.607, 8.19, 21.968], [10.188, 9.935, 23.781], [2.235, 1.18, 19.522], [5.795, 4.98, 18.374], [4.561, 6.548, 18.636], [3.692, 10.298, 20.141], [3.184, 4.752, 18.132], [0.559, 9.161, 13.069], [8.302, 6.333, 20.03], [2.906, 1.769, 14.058], [1.476, 0.408, 15.593], [0.744, 6.3, 19.616], [2.042, 4.884, 17.332], [3.668, 8.001, 16.764], [5.635, 10.387, 14.664], [8.486, 1.391, 17.853], [0.693, 7.823, 13.433], [6.382, 2.682, 12.891], [0.319, 7.494, 14.703], [6.497, 10.125, 18.734], [9.83, 6.242, 17.255], [0.683, 1.268, 17.936], [5.154, 1.085, 14.397], [6.012, 6.827, 14.29]]}, "run_times": ["melt and quench of 2 cells with the learned potential PET-MAD, 64 runs (162 atoms): 2,868 to 6,389 s each on 4 vCPUs (AMD EPYC).", "r²SCAN relaxation, 128 runs (162 atoms): 114 to 1,656 s each on 16 vCPUs (AMD EPYC, Intel Xeon).", "HSE06 single point, 4 runs (162 atoms): 556 to 766 s each on 16 vCPUs (AMD EPYC, Intel Xeon)."]}